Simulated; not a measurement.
{"formula": "CdZnGe2P4", "space_group": "I-4", "property": "point defect", "of": {"defect": "V on Zn's site"}, "method": {"name": "HSE06 supercell at one k-point, with the atoms held where r²SCAN left them after a search in PBEsol, and corrected for its size", "program": "VASP 6.6.1, with our DFT code for the band gap and the permittivities, and pydefect 0.10.1 for the correction", "known_error": "Twelve levels of V to Ni in five semiconductors, none an oxide or halide, lay 0.2 eV too near the valence band on average and up to 0.75."}, "notes": ["Charges from +3 to −3 were calculated, in a supercell of 48 atoms whose images lie 10.4 Å apart. There, at one mean-value k-point, away from Γ, VASP relaxed 39 defect structures with PBEsol, and then, with r²SCAN, the best at each charge that the defect held. A relaxation stops, often at its first step in the second functional, once it is predicted to gain under 4 meV more in the first or 8 meV in the second, and that gain is counted. One that runs out of steps may have up to 50 meV left. The size correction (after Kumagai and Oba) uses a static permittivity of 12.8 to 12.9 by axis.", "Where V has a partly filled d or f shell, its levels are less sure, since its structures and spins come from semilocal functionals, and a hybrid too can misplace such a shell.", "Only the nearest neighbours are listed, so longer bonds may be left out.", "The remaining notes are on the crystal's structure and ground state.", "The gap in r²SCAN is typically 20 to 30% too narrow, by our tests."], "caution": "Some of these results are doubtful; see the notes after them.", "values": {"host_band_gap_eV": 1.84, "stable_charges": [1, 0], "transition_levels": [{"charges": "+1/0", "above_valence_band_eV": 0.78, "below_conduction_band_eV": 1.06}]}, "structure": {"cell": {"a": 5.594, "c": 10.817}, "sites": [["Cd", "2a", 0, 0, 0], ["Zn", "2c", 0, 0.5, 0.25], ["Ge", "2b", 0, 0, 0.5], ["Ge", "2d", 0, 0.5, 0.75], ["P", "8g", 0.2311, 0.2379, 0.6302]], "relaxed_in": "r²SCAN", "starting_structure": "a calculated one from the Open Quantum Materials Database"}, "ground_state": {"method": "r²SCAN", "program": "our DFT code", "energy_above_hull_meV_per_atom": 12, "magnetic_order": "none"}, "notes_on_the_results": {"notes": ["VASP then ran HSE06 on six of the defect's structures and on the perfect cell, with the atoms held. Those are the states that were stable in r²SCAN or might become so, with any other spin that lay lowest in PBEsol but that neither of the two could hold, and the hybrid hasn't tested any other charge. The valence-band top is the perfect cell's highest level, moved by r²SCAN's step from its k-point to the true top, and the gap of 1.8 eV is HSE06's by our DFT code.", "As the Fermi level rises through the gap, the defect's charge goes from +1 to 0. (+1/0) lies 0.78 eV above the valence-band top and 1.06 eV below the conduction-band bottom. No negative state was found to be stable in the gap (though the crossing (0/−1) lies only 0.05 eV inside the conduction band).", "Counting from the valence-band top, the study from r²SCAN's energies, in the same gap, has (+1/0) at 0.88 eV; (0/−1) at 1.74 eV.", "At a charge of +1, with two unpaired electrons and 88% of the atoms' spin on one V, it has 4 P at 2.39 Å, where Zn had 4 P at 2.39 Å. At a charge of 0, with three unpaired electrons and 88% of the atoms' spin on one V, it has 4 P at 2.38 to 2.43 Å, where Zn had 4 P at 2.39 Å.", "In HSE06 some of the charge is in a band at a charge of +3, so that state is left out.", "In r²SCAN another spin lay about as low at a charge of −1. The hybrid may not have been run with that spin, so such a charge may be more stable than it seems here."]}, "run_times": {"this_property": ["Our DFT code, r²SCAN single point (8 atoms, 4×4×4 k-mesh): 5 s on 4 vCPUs (Intel Xeon 6975P-C).", "Our DFT code, HSE06 single point with band energies (8 atoms, 5×5×5 k-mesh, bands at 2 k-points): 71 s on 16 vCPUs (AMD EPYC).", "Our DFT code, r²SCAN single point with band energies (8 atoms, 128 k-points, bands at 4 k-points): 6 s on 4 vCPUs (AMD EPYC).", "Our DFT code, r²SCAN DFPT Γ-point phonons, permittivity and Born charges with their ground state (8 atoms, 128 k-points, 9×9×9 k-mesh for the density and further k-points of its own for the field's response): 1.7 min on 16 vCPUs (AMD EPYC).", "pydefect, finite-size charge corrections, 53 runs: 2 to 4 s each on 4 vCPUs, summing to 2.6 min.", "Its runs, timed or not, include those on the perfect crystal, and the semilocal search for the defect's structures."]}}